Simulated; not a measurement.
{"formula": "CdAsP", "space_group": "I2_12_12_1", "property": "point defect", "of": {"defect": "S on P's site"}, "method": {"name": "HSE06 supercell at one k-point, with the atoms held where r²SCAN left them after a search in PBEsol, and corrected for its size", "program": "VASP 6.6.1, with our DFT code for the band gap and the permittivities, and pydefect 0.10.1 for the correction"}, "notes": ["Charges from +1 to −1 were calculated, in a supercell of 48 atoms whose images lie 11.2 Å apart. There, at one mean-value k-point, away from Γ, VASP relaxed eleven defect structures with PBEsol, and then, with r²SCAN, the best at each charge that the defect held. A relaxation stops, often at its first step in the second functional, once it is predicted to gain under 4 meV more in the first or 8 meV in the second, and that gain is counted. One that runs out of steps may have up to 50 meV left. The size correction (after Kumagai and Oba) uses a static permittivity of 13.0 to 17.0 by axis.", "Only the nearest neighbours are listed, so longer bonds may be left out.", "A shallow level's depth isn't the hybrid's own, since the model takes its mass and permittivity from the study in r²SCAN."], "values": {"host_band_gap_eV": 1.15, "stable_charges": [1, 0], "transition_levels": [{"charges": "+1/0", "above_valence_band_eV": 1.13, "below_conduction_band_eV": 0.01, "kind": "shallow donor"}]}, "structure": {"cell": {"a": 4.594, "b": 7.627, "c": 8.175}, "sites": [["Cd", "4a", 0.1351, 0, 0.25], ["As", "4b", 0.25, 0.5579, 0], ["P", "4c", 0, 0.25, 0.6711]], "relaxed_in": "r²SCAN", "starting_structure": "a calculated one from the Materials Project"}, "ground_state": {"method": "r²SCAN", "program": "our DFT code", "energy_above_hull_meV_per_atom": 30, "magnetic_order": "none"}, "notes_on_the_results": {"notes": ["VASP then ran HSE06 on three of the defect's structures and on the perfect cell, with the atoms held. Those are the states that were stable in r²SCAN or might become so, and the hybrid hasn't tested any other charge. The valence-band top is the perfect cell's highest level, moved by r²SCAN's step from its k-point to the true top, and the gap of 1.1 eV is HSE06's by our DFT code.", "As the Fermi level rises through the gap, the defect's charge goes from +1 to 0. (+1/0) is shallow: no deeper state of its electron was found, and a hydrogen-like model with a calculated band mass of 0.27 free-electron masses binds it by roughly 0.015 eV. No negative state was found to be stable in the gap.", "Counting from the valence-band top, the study from r²SCAN's energies, in the same gap, has (+1/0) shallow, about 0.015 eV from the conduction-band bottom by a hydrogen-like model.", "At a charge of +1, it has 2 As at 2.32 Å and 1 Cd at 2.81 Å, where P had 2 As at 2.33 Å and 2 Cd at 2.62 Å (of which 1 Cd is now 2.83 Å away).", "The remaining notes are on the crystal's structure and ground state.", "At its size, the gap in r²SCAN is typically 20 to 40% too narrow, by our tests, and can be under half the real one."], "on_the_method": {"known_error": "Twenty donors' levels were 0.13 eV from measured ones on average, but the eight deeper than 0.1 eV were 0.3 off and the worst 1.2."}}, "run_times": {"this_property": ["Our DFT code, r²SCAN single point (6 atoms, 75 k-points): 4 s on 4 vCPUs (AMD EPYC 9R45).", "Our DFT code, HSE06 single point with band energies (6 atoms, 144 k-points, bands at 2 k-points): 67 s on 16 vCPUs (Intel Xeon).", "Our DFT code, r²SCAN single point with band energies (6 atoms, 144 k-points, bands at 4 k-points): 5 s on 4 vCPUs (AMD EPYC).", "Our DFT code, r²SCAN DFPT Γ-point phonons, permittivity and Born charges with their ground state (6 atoms, 160 k-points, 640-point k-mesh for the density and further k-points of its own for the field's response): 50 s on 16 vCPUs (AMD EPYC).", "pydefect, finite-size charge corrections, 11 runs: 2 to 3 s each on 4 vCPUs (AMD EPYC), summing to 26 s.", "Its runs, timed or not, include those on the perfect crystal, and the semilocal search for the defect's structures."]}}